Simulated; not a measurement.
{"formula": "UVSe3", "space_group": "Pnma", "property": "magnetic ordering temperature, exchange couplings and magnons", "method": {"name": "r²SCAN fit to collinear orders' energies, with a classical Monte Carlo", "program": "The DFT code and UppASD 6.0.2", "known_error": "On insulators in our tests, it came within a quarter of the measured ordering temperature for 8 of 17, and was mostly too high."}, "notes": ["The couplings are from the energies of collinear orders, with the relaxed crystal held. 23 runs were made, in cells of up to 40 atoms. The k-meshes have 24 to 54 points.", "The Curie–Weiss temperature is much rougher than an ordering temperature, and can have the wrong sign where couplings compete.", "The remaining notes are on the crystal's structure and ground state.", "A partly filled 5f shell has several states in r²SCAN, and a calculation can end in one that is up to 0.1 eV per atom above the lowest, with another gap and another ranking of the magnetic orders.", "The ground state's moments on uranium are the spins alone, without the orbital moments that spin–orbit coupling brings. The real moments on uranium, and their order, may be quite different, or they may vanish.", "r²SCAN puts the filled 5f levels of uranium too high and the empty ones too low, so the real gap may be much wider than r²SCAN's.", "r²SCAN can choose the wrong magnetic order, or give one to a crystal that really has none."], "caution": "The crystal's structure or ground state is in some doubt; see the notes after the results.", "structure": {"cell": {"a": 7.319, "b": 9.52, "c": 6.495}, "sites": [["U", "4c", 0.1188, 0.25, 0.4462], ["V", "4a", 0, 0, 0], ["Se", "4c", 0.4622, 0.25, 0.6447], ["Se", "8d", 0.1805, 0.5622, 0.6642]], "relaxed_in": "r²SCAN", "starting_structure": "a calculated one from the Materials Project"}, "values": {"curie_temperature_K": null}, "ground_state": {"method": "r²SCAN", "program": "dft", "energy_above_hull_meV_per_atom": 0, "magnetic_order": "ferromagnetic"}, "notes_on_the_results": {"notes": ["Because of the f moments of U, none of the figures below is given as a value.", "They are fitted to E = −Σ J e·e over pairs of unit vectors, so a positive J favours parallel spins. There are 16 couplings, out to 7.3 Å, which take in those of longer bonds. Of the couplings, 5 are too small to tell from none, and taken as none. The fit has no separate term for one bond within that reach, at 7.32 Å, so its coupling is either missing or taken in by others. The fit misses the energies by 1.8 meV per spin, where those energies span 140 meV per spin. So large a misfit could hide weak couplings that matter, so the results are rough. The spins are U 2.2 and V 2.8 μB, by the orders' net moments. Spin–orbit coupling is left out, and the functional describes the f moments of U badly, so what follows may be far from the truth.", "The chief couplings in meV, each with the first atom's number of such neighbours: U–V +36.5 (2 at 3.68 Å), +14.9 (2 at 3.85 Å), +9.7 (2 at 4.40 Å), +9.8 (2 at 7.16 Å); V–V −8.3 (2 at 4.76 Å), −6.0 (4 at 4.89 Å), −6.1 (2 at 6.50 Å), −3.5 (4 at 6.83 Å), −3.3 (4 at 6.83 Å); U–U −2.1 (2 at 5.12 Å), +2.8 (2 at 5.38 Å).", "All of one atom's couplings add up to: U +143, V +61.7 meV.", "In the model this order is stable against every small turn, so no spiral, canting or other order lies lower.", "In a classical Monte Carlo (UppASD) it orders at 244 K, against 418 K in mean field. The Curie–Weiss temperature is +350 K for these classical spins.", "Magnons, by UppASD's linear spin-wave theory without anisotropy: their band is 230 meV wide, and the stiffness D of ħω = Dq² is 95 meV Å², the geometric mean of three principal values that run from 29 to 280. That is an exchange stiffness A of 1.7 pJ/m.", "With the same couplings, quantum spins that all had one S would have mean-field and Curie–Weiss temperatures (S + 1)/S times as large as these classical ones. But the model's moments differ in size, and if the real spins do too, no such factor holds.", "The remaining notes are on the crystal's structure and ground state.", "The ground state's band edges weren't searched for again with spin–orbit coupling, so its gap with that may be too wide."]}, "run_times": {"this_property": ["r²SCAN single point, 23 runs (spin-polarised): from 59 s (20 atoms, 54 k-points) to 7.1 min (40 atoms, 24 k-points) on 16 vCPUs (AMD EPYC), summing to 66 min.", "UppASD, classical Heisenberg Monte Carlo temperature scan with the model's ground state and spin waves (8 spins and 72 couplings per cell, supercells of some thousands of spins): 17 s on 16 vCPUs (Intel Xeon).", "Together these used 18 vCPU-hours."]}}